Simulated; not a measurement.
{"molecule": "SnCl3(hfac)", "what": "The cross section and rate for the ionisation of trichloro(hexafluoroacetylacetonato)tin by electrons, with its polarisability, in the gas", "formula": "C5HCl3F6O2Sn", "ligands": {"hfac": "hexafluoroacetylacetonato"}, "about": "Each species is calculated as one molecule in vacuum, in its lowest form found. Molecules are chosen to fill series, and some have never been made.", "series": ["The ions of MCl3(hfac), in the gas", "The ions of SnCl3X, in the gas"], "method": {"structure": "The lowest form found of the neutral, a singlet, from starts that the learned potential OrbMol-v2 proposed. It was relaxed in ωB97X-D3(BJ), in PySCF.", "cross_section": "The binary-encounter-Bethe (BEB) model of Kim and Rudd (Phys. Rev. A 50, 3954), a formula with no fitted constant, on the binding and kinetic energies of Hartree–Fock orbitals from PySCF 2.15.1. Those are in def2-TZVP. The level with the largest share (98%) of the orbital that ωB97X-D3(BJ)'s ion lacks is moved to ωB97M-V's vertical ionisation energy, as is any that lies above that, and the others keep Hartree–Fock's energies, which are often too deep. The rates depend strongly on those levels, so they're rougher than the peak. It's the total over all the ions that a collision gives, but leaves out excitation followed by autoionisation. Orbitals of like energies are listed together. Atoms beyond Ne have that basis uncontracted, and SBKJC core potentials, after Huo and Kim (Chem. Phys. Lett. 319, 576). Ionisation from those cores is left out.", "on_G₀W₀'s_levels": "The same sum, on ωB97X-D3(BJ)'s orbitals in that basis, with their binding energies from PySCF's G₀W₀ (density-fitted, by analytic continuation), and with no level moved. Each estimates a band of the photoelectron spectrum, without spin–orbit coupling, though beyond about 20 eV a real band often breaks up into satellites. Levels that DFT puts deeper than 40 eV only keep DFT's energies, and are marked so. A level's make-up is Löwdin's, in the free atoms' orbitals.", "dipole_and_polarisability": "ωB97M-V without its VV10 term, in PySCF, with all electrons in x2c-TZVPPall and diffuse functions. The polarisability is the electronic part alone, from the dipole in small static fields."}, "checks_against_measurements": ["On 13 measured peak cross sections of main-group molecules (etchants, CO2 and halides of Si, Ga, Ge and Sn), BEB on Hartree–Fock's levels is off by a mean of 1.54 Å² (20.6%), and it misses the limits that were set beforehand (20% in values, 50% in their differences, and 85% of those with the right sign). Its mean signed error is -9.8%, and its largest is 3.71 Å². Its differences between related molecules are 38% off, and 10 of the 11 that are clearly not zero have the right sign. On those 13, BEB on G₀W₀'s levels is off by 22.7%, and misses the limits too. On 7 more (alcohols, oxides of nitrogen and C2H2), which are too few to judge, the two are off by 12.5% and 20.6%, or 16.1% and 19.5% with a rough value for SiMe4.", "The rates, and the cross sections away from the peak, aren't checked.", "On 240 measured photoelectron bands up to 20 eV, of 50 small closed-shell molecules with no metal (matched in order), G₀W₀ is off by a mean of 0.24 eV (1.6%) and at most 1.0 eV, which passes the limit of 3% that was set beforehand. On 58 measured first bands of closed shells, many with heavy atoms, G₀W₀ is off by a mean of 0.15 eV (1.3%) and at most 0.5 eV, which passes the limit of 3% that was set beforehand. Radicals' aren't checked.", "On 16 measured polarisabilities (of hydrides, halides, three metallocenes and OsO4), ωB97M-V is off by a mean of 0.31 Å³ (3.6%), which passes the limit of 6% that was set beforehand, as do its trends. It had no case like this one, so this counts as unchecked."], "vertical_ionisation_energy_eV": {"ωB97M-V": 10.67, "PBE0-D3(BJ)": 10.44, "r²SCAN-D4": 10.13, "B2GP-PLYP-D3(BJ)": 10.79}, "Hartree–Fock_orbitals_[binding_eV,kinetic_eV,electrons]": [[11.6, 40.0, 2, "moved to the ionisation energy"], [12.5, 24.3, 4], [13.1, 23.9, 4], [13.4, 24.3, 4], [13.7, 41.3, 2], [14.4, 48.4, 2], [14.9, 21.5, 2], [15.7, 53.2, 2], [17.0, 36.1, 2], [17.0, 55.9, 2], [18.0, 64.5, 4], [18.1, 53.5, 2], [18.7, 94.6, 4], [19.2, 88.9, 8], [19.8, 58.1, 2], [20.3, 80.4, 8], [21.0, 62.2, 2], [22.3, 65.7, 2], [22.7, 56.2, 2], [23.5, 74.3, 8], [24.8, 60.1, 2], [25.7, 69.5, 2], [28.0, 67.7, 2], [29.1, 41.7, 2], [29.4, 36.0, 2], [30.1, 14.8, 4], [31.4, 47.5, 2], [40.3, 70.8, 4], [45.6, 105.0, 8], [48.1, 91.0, 4], [309.9, 436.0, 6], [314.5, 436.5, 4], [561.8, 794.4, 4], [717.8, 1013.4, 12]], "BEB_cross_section_Å²": {"12 eV": 0.132, "15 eV": 1.53, "20 eV": 5.46, "30 eV": 13.3, "50 eV": 21.6, "70 eV": 24.6, "100 eV": 25.3, "200 eV": 21.8, "500 eV": 13.7, "1000 eV": 8.54}, "its_peak": {"eV": 94, "Å²": 25.3}, "BEB_rate_coefficient_for_Maxwellian_electrons_m³_per_s": {"kT = 2 eV": {"value": 2.1e-16, "with_the_methods'_highest_and_lowest_ionisation_energies": [2.1e-16, 2.4e-16]}, "kT = 3 eV": {"value": 2.4e-15, "with_the_methods'_highest_and_lowest_ionisation_energies": [2.3e-15, 2.5e-15]}, "kT = 5 eV": {"value": 2e-14, "with_the_methods'_highest_and_lowest_ionisation_energies": [2e-14, 2.1e-14]}, "kT = 10 eV": {"value": 1.3e-13, "with_the_methods'_highest_and_lowest_ionisation_energies": [1.3e-13, 1.3e-13]}}, "on_G₀W₀'s_levels": {"G₀W₀_levels_[binding_eV,kinetic_eV,electrons,make-up]": [[11.0, 43.9, 2, "49% C 2p, 34% O 2p"], [11.8, 25.9, 4, "93% Cl 3p"], [12.1, 34.1, 2, "78% Cl 3p"], [12.2, 53.4, 2, "38% O 2p, 36% Cl 3p"], [12.4, 23.7, 4, "96% Cl 3p"], [12.6, 28.8, 2, "83% Cl 3p"], [13.2, 29.9, 2, "74% Cl 3p"], [13.8, 57.3, 2, "44% O 2p"], [14.1, 22.3, 2, "78% Cl 3p"], [15.4, 71.2, 4, "44% F 2p, 28% O 2p"], [15.7, 77.6, 2, "57% F 2p, 23% O 2p"], [16.1, 91.7, 6, "91% F 2p"], [16.4, 54.5, 2, "43% F 2p, 28% Cl 3p"], [16.5, 72.5, 2, "64% F 2p"], [16.6, 84.3, 4, "81% F 2p"], [17.0, 72.5, 2, "64% F 2p"], [17.4, 63.1, 2, "52% F 2p, 23% O 2p"], [17.6, 83.6, 6, "93% F 2p"], [17.9, 43.1, 2, "29% C 2p"], [18.5, 57.0, 2, "38% C 2p, 36% O 2p"], [19.5, 62.7, 2, "31% F 2p, 29% C 2p"], [20.3, 60.9, 2, "38% F 2p, 22% O 2p"], [21.0, 69.7, 4, "58% F 2p, 20% C 2p"], [21.1, 76.7, 4, "72% F 2p"], [22.0, 60.7, 2, "38% F 2p, 26% C 2p"], [22.9, 73.1, 2, "48% F 2p, 20% C 2p"], [24.6, 68.5, 2, "31% F 2p, 25% C 2p"], [24.9, 18.3, 2, "81% Cl 3s"], [25.3, 14.6, 2, "86% Cl 3s"], [25.3, 60.0, 2, "29% C 2p, 24% C 2s"], [25.8, 20.9, 2, "67% Cl 3s"], [26.7, 42.8, 2, "40% C 2s, 23% C 2p"], [33.9, 71.5, 4, "57% O 2s"], [39.0, 105.3, 8, "81% F 2s"], [40.5, 89.3, 4, "67% F 2s, 21% C 2s", "DFT's"], [283.3, 435.4, 6, "99% C 1s", "DFT's"], [287.6, 435.9, 4, "100% C 1s", "DFT's"], [525.3, 793.8, 4, "100% O 1s", "DFT's"], [675.7, 1012.8, 12, "100% F 1s", "DFT's"]], "BEB_cross_section_Å²": {"12 eV": 0.139, "15 eV": 2.33, "20 eV": 7.55, "30 eV": 16.9, "50 eV": 26.2, "70 eV": 29.2, "100 eV": 29.7, "200 eV": 25.2, "500 eV": 15.7, "1000 eV": 9.74}, "its_peak": {"eV": 90, "Å²": 29.8}, "BEB_rate_coefficient_for_Maxwellian_electrons_m³_per_s": {"kT = 2 eV": 3.1e-16, "kT = 3 eV": 3.3e-15, "kT = 5 eV": 2.7e-14, "kT = 10 eV": 1.7e-13}, "agreement": "Its first level, at 10.96 eV, is 3% above ωB97M-V's vertical ionisation energy. Its peak is 18% above that on Hartree–Fock's levels, and its rate at kT = 3 eV is 41% above theirs."}, "in_ωB97M-V": {"dipole_moment_D": 2.99, "mean_polarisability_Å³": 22.5}, "atoms_in_ωB97X-D3(BJ)_Å": "Sn 0.000 0.000 0.000; Cl 0.025 2.161 0.790; Cl 0.756 0.315 -2.131; Cl -2.151 -0.601 0.468; F 2.456 -0.976 3.915; C 3.108 -1.319 2.799; F 3.821 -2.425 3.051; F 3.957 -0.336 2.478; C 2.098 -1.535 1.651; O 1.426 -0.473 1.403; C 2.002 -2.768 1.038; C 1.060 -2.978 0.008; C 0.947 -4.373 -0.657; F 1.166 -4.265 -1.971; F 1.835 -5.240 -0.150; F -0.281 -4.866 -0.463; O 0.263 -2.135 -0.453; H 2.647 -3.582 1.358", "run_times": ["ωB97X-D3(BJ) relaxations of a neutral species, with its vibrations, and its single points in four functionals and with spin–orbit coupling, and its ions at that structure, its Hartree–Fock orbitals and its dipole in small fields, in PySCF (18 atoms): 3,385 s on 16 vCPUs (Intel Xeon).", "ωB97X-D3(BJ) single points of a neutral and its cation, with the neutral's Hartree–Fock orbitals and G0W0 levels, in PySCF (18 atoms): 691 s on 32 vCPUs (AMD EPYC)."]}